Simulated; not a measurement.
{"formula": "C5H6ClNO5", "space_group": "P-1", "property": "relaxed structure and formation energy", "method": {"name": "r²SCAN+rVV10", "program": "dft", "known_error": "On molecular and organic crystals with hydrogen in our tests, none with a Hubbard U, it put 14 formation energies 0.1 eV per atom below their measured enthalpies, and made volumes 5% too small, on average. Its competing phases and elements may have used any of our builds. Put on one zero, their energies agreed within 0.13 meV per atom in nine of ten, but about one magnetic run in fifty ended in another state."}, "notes": ["The hull is built from a list of measured and predicted phases of these elements, in the same method. Most of those were relaxed by a learned potential and then loosely by DFT, which in a few left the potential's cell as it was.", "The formation energy leaves out zero-point energy, which matters with so much hydrogen, and in our tests those of compounds rich in N–H bonds lay 0.06 to 0.19 eV per atom below their measured enthalpies.", "The cohesive energy is relative to free atoms, and not to free molecules.", "An organic compound can lie far above the hull and still keep, since its bonds change only over high barriers.", "The groups are judged by their atoms' distances, and leave out bonds to metals.", "A label such as C1 counts that element's sites, in the structure's order.", "The formation energy is relative to graphite, H₂ molecules, O₂ molecules, N₂ molecules and Cl₂ molecules.", "Our list of phases has no other structure of this formula, so none was compared.", "In a crystal of molecules, the gap in r²SCAN+rVV10 was typically 35 to 45% narrower than by G₀W₀ in our tests."], "structure": {"cell": {"a": 5.048, "b": 8.094, "c": 8.948, "alpha": 99.46, "beta": 93.11, "gamma": 104.77}, "sites": [["C", "2i", 0.0347, 0.2642, 0.0732], ["C", "2i", 0.0334, 0.7472, 0.6257], ["C", "2i", 0.1279, 0.6408, 0.852], ["C", "2i", 0.1594, 0.1651, 0.1499], ["C", "2i", 0.1605, 0.6442, 0.6984], ["H", "2i", 0.0631, 0.2645, 0.9543], ["H", "2i", 0.0548, 0.7603, 0.5085], ["H", "2i", 0.2013, 0.0842, 0.3513], ["H", "2i", 0.2306, 0.5648, 0.9121], ["H", "2i", 0.287, 0.0866, 0.0999], ["H", "2i", 0.3863, 0.4851, 0.6743], ["O", "2i", 0.2097, 0.8146, 0.2939], ["O", "2i", 0.3102, 0.5572, 0.6146], ["O", "2i", 0.3329, 0.1286, 0.5932], ["O", "2i", 0.4165, 0.0835, 0.8446], ["O", "2i", 0.4885, 0.6307, 0.2055], ["N", "2i", 0.1189, 0.1633, 0.2966], ["Cl", "2i", 0.4887, 0.8099, 0.2663]], "relaxed_in": "r²SCAN+rVV10", "before_relaxation": {"source": "a measured one from the Crystallography Open Database", "space_group": "P-1", "cell": {"a": 5.289, "b": 8.308, "c": 9.047, "alpha": 100.35, "beta": 94.29, "gamma": 101.73}, "sites": [["C", "2i", 0.0334, 0.2668, 0.0813], ["C", "2i", 0.044, 0.7477, 0.6254], ["C", "2i", 0.1274, 0.6413, 0.8472], ["C", "2i", 0.1531, 0.169, 0.1568], ["C", "2i", 0.1662, 0.6466, 0.6984], ["H", "2i", 0.0608, 0.2713, 0.9817], ["H", "2i", 0.068, 0.7548, 0.5258], ["H", "2i", 0.1831, 0.1026, 0.3465], ["H", "2i", 0.21, 0.5756, 0.8988], ["H", "2i", 0.2627, 0.1067, 0.1097], ["H", "2i", 0.3863, 0.5079, 0.6687], ["O", "2i", 0.2448, 0.8283, 0.2972], ["O", "2i", 0.319, 0.5623, 0.6164], ["O", "2i", 0.3217, 0.1368, 0.6014], ["O", "2i", 0.4197, 0.0901, 0.8448], ["O", "2i", 0.4893, 0.6374, 0.2005], ["N", "2i", 0.1086, 0.1651, 0.2999], ["Cl", "2i", 0.4986, 0.8101, 0.2644]]}}, "values": {"formation_energy_eV_per_atom": -0.246, "energy_above_hull_meV_per_atom": 628, "cohesive_energy_eV_per_atom": 4.3, "band_gap_eV": 3.18, "gap_is_direct": false, "least_direct_gap_eV": 3.28, "density_g_per_cm3": 1.87, "volume_Å3_per_atom": 9.64, "magnetic_order": "none", "covalent_groups_of_non_metals_per_formula_unit": {"C5H6NO": 1, "ClO4": 1}, "dimensions_of_bonding": 0, "is_polar": false, "nearest_neighbours_Å": {"H–O": 0.98, "H–N": 1.02, "C–H": 1.08, "C–O": 1.34, "O–Cl": 1.44}, "neighbours": {"C1 and C3": "1 H at 1.08 Å and 2 C at 1.38 to 1.40 Å (C–C–C 120°)", "C2 and C4": "1 H at 1.08 Å, 1 N at 1.33 to 1.34 Å and 1 C at 1.38 to 1.39 Å (N–C–C 118 to 119°)", "C5": "1 O at 1.34 Å and 2 C at 1.39 and 1.40 Å", "H1, H2, H4 and H5": "1 C at 1.08 Å", "H3": "1 N at 1.02 Å, facing 1 O at 2.17 Å (N–H···O 134°)", "H6": "1 O at 0.98 Å, facing 1 O at 1.73 Å (O–H···O 175°)", "O1, O3, O4 and O5": "1 Cl at 1.44 to 1.46 Å", "O2": "1 H at 0.98 Å and 1 C at 1.34 Å", "N": "1 H at 1.02 Å and 2 C at 1.33 and 1.34 Å (C–N–C 124°)", "Cl": "4 O (2 at 1.44, 1 at 1.45 and 1 at 1.46 Å)"}, "lowest_mixture_of_other_formulas": [{"formula": "CO2", "space_group": "Pa-3", "share_of_atoms": 0.333, "formation_energy_eV_per_atom": -1.384, "structure_is_from": "the Materials Project"}, {"formula": "NH4Cl", "space_group": "P-43m", "share_of_atoms": 0.333, "formation_energy_eV_per_atom": -0.706, "structure_is_from": "the Materials Project"}, {"formula": "H2O", "space_group": "R-3", "share_of_atoms": 0.167, "formation_energy_eV_per_atom": -1.067, "structure_is_from": "the Materials Project"}, {"formula": "C", "share_of_atoms": 0.167}], "energy_above_that_mixture_meV_per_atom": 628}, "measured": ["Measured at 291 K: a = 5.289 Å, b = 8.308 Å, c = 9.047 Å, α = 100.35°, β = 94.29° and γ = 101.73° (Acta Crystallographica E, 2007; COD 2215242). The relaxed volume is 8.8% smaller. In the measured cell, the relaxed fractional coordinates put every atom but H within 0.20 Å of its measured place, and every H within 0.25 Å. A measured place of H is often rough, above all where it was found with X-rays, which hardly see H and put it too near the atom that it is bonded to.", "Measured: volume 10.56 Å³/atom (291 K, diffraction)."], "notes_on_the_results": {"notes": ["DFT reaches this structure both by itself and after a learned potential has taken the relaxation's first steps. No distortion of lower symmetry was looked for, except any that an order of spins or orbitals brings, so the crystal may be unstable against one.", "Its volume ends 9% smaller than in the measured structure from which it began. The calculation leaves out thermal and zero-point expansion.", "The strongest bonds, judged by their lengths, form separate C₅H₆ON and ClO₄ groups, and the shortest contact between those is H–O at 1.73 Å. Between atoms other than H it is O–O at 2.71 Å.", "The relaxed crystal is itself among the listed phases, and the Materials Project or the COD lists a sample in its space group.", "No moments survive from a start with parallel spins.", "The band gap is indirect, from the zone-boundary point k = (0.5, 0, −0.5) to the zone-boundary point k = (0, 0, 0.5). The least direct gap lies at the zone-boundary point k = (0, 0, 0.5). Here k is in the reciprocal axes of the conventional cell."]}, "run_times": {"relaxation_and_ground_state": ["The learned potential PET-MAD, first guess at the structure, which DFT may not use (36 atoms): 21 s on 4 vCPUs (AMD EPYC).", "r²SCAN+rVV10 single point, 2 runs (36 atoms, 30 k-points, spin-polarised): 10 to 11 s each on 16 vCPUs (AMD EPYC).", "r²SCAN+rVV10 relaxation, 5 runs (36 atoms): from 7 s (30 k-points, 2 steps) to 22 s (30 k-points, 13 steps) on 16 vCPUs (AMD EPYC), summing to 77 s.", "r²SCAN+rVV10 single point with band energies, 2 runs (36 atoms, 30 k-points): 6 s (bands at 21 k-points) and 11 s (bands at 112 k-points) on 16 vCPUs (AMD EPYC).", "Together these used 32 vCPU-minutes."]}}